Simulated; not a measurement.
{"formula": "PbSnS3", "space_group": "Pnma", "property": "vacancy", "of": {"defect": "S vacancy", "site": ["S", "4c", 0.2852, 0.25, 0.7132], "charge": 0}, "method": {"name": "r²SCAN+rVV10 supercell, relaxed in a fixed cell", "program": "dft", "known_error": "In 25 pure metals the vacancy's energy was 0.3 eV from the measured one on average and up to 1.1 eV off, and five vacancies other than O's in compounds with a gap were 0.2 to 1.1 eV too low; no alloy or metallic compound was checked, and of magnetic compounds only two oxides, whose O vacancies were 0.3 and 0.9 eV too high."}, "notes": ["It is in a supercell of 80 atoms that repeats every 11.6 Å.", "In the compound the chemical potential of S is at most its element's, and wherever it is lower, the vacancy costs less by as much.", "Only the neutral defect was calculated, though in a crystal with a gap a charged one may cost less.", "An element's sites are numbered in the order in which the structure lists them.", "The values leave out spin–orbit coupling."], "caution": "The crystal's structure or ground state is in some doubt; see the notes after the results.", "structure": {"cell": {"a": 8.783, "b": 3.811, "c": 14.06}, "sites": [["Pb", "4c", -0.0054, 0.25, 0.1729], ["Sn", "4c", 0.1683, 0.25, 0.552], ["S", "4c", 0.0181, 0.25, 0.3947], ["S", "4c", 0.1598, 0.25, 0.9928], ["S", "4c", 0.2852, 0.25, 0.7132]], "relaxed_in": "r²SCAN+rVV10", "starting_structure": "a calculated one from the Materials Project"}, "values": {"formation_energy_with_its_atom_put_in_its_element_eV": 1.72, "the_same_with_no_atom_moved_eV": 2.45, "element_as": "orthorhombic S₈ (space group Fddd)", "change_of_net_moment_muB": 0.0}, "ground_state": {"method": "r²SCAN+rVV10", "program": "dft", "energy_above_hull_meV_per_atom": 0, "magnetic_order": "none"}, "notes_on_the_results": {"notes": ["Of the sites that DFT relaxed, the cheapest is S3.", "Relaxing moves the nearest atoms: 1 Sn by 0.37 Å inwards; 2 Pb by 0.29 Å outwards.", "The crystal's gap in r²SCAN+rVV10 is 1.20 eV, and the vacancy leaves no level deep in it, and no free electrons or holes. Its filled levels lie in the valence band or near it, so any electrons that it frees lie that low, which doesn't rule out a deep donor.", "A learned potential (PET-OMat) gave DFT its first guesses. It also pushed the atoms around this vacancy to look for other minima, and the lowest that it reached in that way led DFT to the same energy as another starting structure. From the undistorted crystal, DFT reached the same energy. Also relaxed: S2 from a pushed guess, 0.26 eV higher (its largest move is Sn's 0.97 Å and its shortest new contact is S–Sn at 3.58 Å); S1, 0.37 eV higher (its largest move is Sn's 0.54 Å); S2 from the undistorted crystal, 0.66 eV higher (its largest move is Pb's 0.35 Å and its shortest new contact is Sn–Sn at 3.40 Å); S2 from its first guess, 1.12 eV higher.", "The remaining notes are on the crystal's structure and ground state.", "Learned potentials relaxed some other structures of this formula and put them higher, and DFT didn't calculate them, so one may still be lower.", "Spin–orbit coupling narrows the gap in r²SCAN+rVV10 little, if at all. In our tests on such compounds of Pb, Bi or Po, that gap was typically 20 to 30% narrower than HSE06's, which may itself be too wide."]}, "run_times": {"this_property": ["The learned potential PET-OMat, relaxations of a supercell with a vacancy (79 atoms, 3 defect positions): 76 s on 16 vCPUs (AMD EPYC).", "r²SCAN+rVV10 relaxation in a fixed cell, 10 runs (4 k-points): from 30 s (79 atoms, 5 steps) to 51 s (79 atoms, 13 steps) on 16 vCPUs (AMD EPYC), summing to 6.2 min.", "r²SCAN+rVV10 single point, 22 runs (79 atoms): from 16 s (4 k-points) to 45 s (4 k-points, spin-polarised) on 16 vCPUs, summing to 10 min.", "r²SCAN+rVV10 single point (20 atoms, 32 k-points): 18 s on 4 vCPUs (AMD EPYC).", "Together these used 4.8 vCPU-hours.", "Its runs, timed or not, include those on the perfect crystal, but not any shared ones behind its element's energy."]}}